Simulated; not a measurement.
{"formula": "Ba2MgRe2N6", "space_group": "R-3m", "property": "electric field gradients and quadrupole couplings", "method": {"name": "r²SCAN", "program": "dft", "known_error": "In our tests on 74 crystals, 83 quadrupole couplings of various elements lay typically 10% from the measured ones, and within 25% four times in five, though small ones can be far off."}, "notes": ["The gradients are for atoms at rest. Vzz is the tensor's principal value of largest size. A coupling is the size of eQVzz/h, for the isotope's tabulated quadrupole moment Q (Stone, IAEA, INDC(NDS)-0833, 2021). The gradients are calculated with harder PAW data than usual, which can change the gradients at elements other than Re by about a tenth.", "Spin–orbit coupling is left out, which can move the gradients at and beside Re. In our tests it moved some heavy elements' by next to nothing, and Bi's in Bi₂Se₃ by over half.", "The remaining notes are on the crystal's structure and ground state.", "The gap in r²SCAN is typically 20 to 30% too narrow, by our tests."], "values": {"sites": {"Ba": {"Vzz_1e21_V_per_m2": 14.2, "asymmetry": 0.0, "isotope": "137Ba", "quadrupole_coupling_size_MHz": 81.0, "highest_NQR_line_MHz": 40.5}, "Mg": {"Vzz_1e21_V_per_m2": -0.28, "asymmetry": 0.0, "isotope": "25Mg", "quadrupole_coupling_size_MHz": 1.36, "highest_NQR_line_MHz": 0.407}, "Re": {"Vzz_1e21_V_per_m2": 38.5, "asymmetry": 0.0, "Vzz_axis": "along c", "isotope": "187Re", "quadrupole_coupling_size_MHz": 1806, "highest_NQR_line_MHz": 542}, "N": {"Vzz_1e21_V_per_m2": 7.26, "asymmetry": 0.29, "isotope": "14N", "quadrupole_coupling_size_MHz": 3.59, "highest_NQR_line_MHz": 2.95}}}, "structure": {"cell": {"a": 6.04, "c": 18.353}, "sites": [["Ba", "6c", 0, 0, 0.2393], ["Mg", "3a", 0, 0, 0], ["Re", "6c", 0, 0, 0.4284], ["N", "18h", 0.1641, 0.8359, 0.5954]], "relaxed_in": "r²SCAN", "starting_structure": "a calculated one from the Alexandria database"}, "ground_state": {"method": "r²SCAN", "program": "dft", "energy_above_hull_meV_per_atom": 33, "magnetic_order": "none"}, "notes_on_the_results": {"notes": ["By Löwdin's projections, Re's d orbitals hold 5.25 electrons, and dxy + dx²−y² − (dxz + dyz)/2 − dz² is −0.16, with z along the axis of Vzz. These counts move charge from anions to cations, so they compare only between sites with like neighbours, and to about 0.03 electron. A positive imbalance makes Vzz more positive, but uneven p orbitals, which aren't counted, often outweigh it."]}, "run_times": {"this_property": ["r²SCAN single point with electric field gradients (11 atoms, 200 k-points, 800 eV cutoff): 27 s on 4 vCPUs (Intel Xeon).", "r²SCAN single point (11 atoms, 200 k-points): 12 s on 4 vCPUs (Intel Xeon).", "Together these used 2.6 vCPU-minutes."]}}